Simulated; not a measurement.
{"formula": "KCu3S2", "space_group": "C2/m", "property": "relaxed structure and ground state", "method": {"name": "vdW-DF3-opt2", "program": "VASP 6.6.1", "in_general": "The crystal is relaxed with density functional theory in VASP, a plane-wave PAW code, using vdW-DF3-opt2, a nonlocal van der Waals functional, with spin. DFT starts from a learned potential's guess (PET-MAD or PET-OMat) where that lies near the starting structure, and from the starting structure too where the guess goes far. A few collinear magnetic orders are tried wherever a moment survives, and the relaxation keeps the starting symmetry unless such an order lowers it. All this is at 0 K, for perfectly ordered crystals, without zero-point energy, spin–orbit coupling or a Hubbard U. VASP gives the energies, forces and stresses, and our own optimiser moves the atoms and the cell, with the stress corrected for the finite cutoff."}, "structure": {"cell": {"a": 14.516, "b": 3.874, "c": 8.175, "beta": 113.38}, "sites": [["K", "4i", 0.1345, 0, 0.0437], ["Cu", "4i", 0.0644, 0, 0.4102], ["Cu", "4i", 0.3101, 0, 0.5819], ["Cu", "4i", 0.4055, 0, 0.3583], ["S", "4i", 0.1943, 0, 0.6968], ["S", "4i", 0.4783, 0, 0.7648]], "relaxed_in": "vdW-DF3-opt2", "starting_structure": "a measured one from the Crystallography Open Database", "before_relaxation": {"space_group": "C2/m", "cell": {"a": 14.773, "b": 3.946, "c": 8.182, "beta": 113.5}, "sites": [["K", "4i", 0.1346, 0, 0.0433], ["Cu", "4i", 0.0606, 0, 0.4021], ["Cu", "4i", 0.3116, 0, 0.5735], ["Cu", "4i", 0.4036, 0, 0.3564], ["S", "4i", 0.1953, 0, 0.6847], ["S", "4i", 0.4796, 0, 0.7605]]}}, "values": {"volume_Å3_per_atom": 17.58, "density_g_per_cm3": 4.63, "formation_energy_eV_per_atom": -0.524, "band_gap_eV": 0.44, "least_direct_gap_eV": 0.52, "magnetic_order": "none"}, "measured": ["Measured at an unlisted temperature: a = 14.773 Å, b = 3.946 Å, c = 8.182 Å and β = 113.50° (Zeitschrift für Naturforschung B 32, 11, 1977; COD 7221193). The relaxed volume is 3.5% smaller. In the measured cell, the relaxed fractional coordinates put every atom within 0.11 Å of its measured place."], "notes_on_the_results": {"notes": ["Relaxed KCu₃S₂: space group C2/m, 12 atoms in the primitive cell, 17.58 Å³ per atom, 4.63 g/cm³", "Neighbours: K has 7 S at 3.16 to 3.30 Å. Cu1 has 3 S (2 at 2.34 and 1 at 2.35 Å) and 7 Cu at 2.62 to 2.91 Å. Cu2 has 2 S at 2.23 and 2.30 Å (121° apart) and 5 Cu (2 at 2.60, 2 at 2.64 and 1 at 2.69 Å) [2 more S at 2.97 Å]. Cu3 has 3 S (1 at 2.28 and 2 at 2.35 Å) and 6 Cu at 2.62 to 2.91 Å [1 more S at 3.06 Å]. S1 has 4 Cu (1 at 2.23 and 3 at 2.35 Å) and 3 K (2 at 3.20 and 1 at 3.28 Å). S2 has 4 Cu (1 at 2.28, 1 at 2.30 and 2 at 2.34 Å) and 4 K (2 at 3.16 and 2 at 3.30 Å) [SCu₄K₄ square antiprism]. The shortest K–Cu distance is 3.44 Å and K–K 3.68 Å.", "Formation energy: −0.524 eV per atom, from bcc K (space group Im-3m), fcc Cu (space group Fm-3m) and orthorhombic S₈ (space group Fddd).", "Magnetism: no moments survive from a start with parallel spins.", "Band gap (vdW-DF3-opt2): 0.44 eV, indirect, from the zone-boundary point k = (1, 0, −0.5) to Γ. The least direct gap is 0.52 eV, at Γ. Here k is in the reciprocal axes of the conventional cell."]}, "run_times": {"this_calculation": ["VASP, vdW-DF3-opt2 single point, 3 runs (12 atoms): from 50 s (24 k-points, spin-polarised, light settings) to 2.2 min (128 k-points) on 16 vCPUs, summing to 4.5 min.", "The learned potential PET-OMat, finite-difference Hessian to precondition DFT's relaxation (12 atoms): 9 s on 4 vCPUs (Intel Xeon).", "VASP, vdW-DF3-opt2 relaxation (12 atoms, 48 k-points, 4 steps): 3.3 min on 16 vCPUs (Intel Xeon).", "VASP, vdW-DF3-opt2 single point with band energies (12 atoms, 108 k-points, bands at 200 k-points): 3.5 min on 16 vCPUs (AMD EPYC).", "Together these used 3.0 vCPU-hours."]}}